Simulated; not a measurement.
{"formula": "C12H8Br2CoN4", "space_group": "P-1", "property": "electric field gradients and quadrupole couplings", "method": {"name": "r²SCAN+rVV10", "program": "dft", "known_error": "In our tests on 74 crystals, none a known magnet or with a U, 83 quadrupole couplings lay typically 10% from the measured ones, but small ones can be far off, and in four salts with nearly degenerate d orbitals Fe's Mössbauer splittings were mostly 1.6 to 3 times too large."}, "notes": ["The gradients are for atoms at rest. Vzz is the tensor's principal value of largest size. A coupling is the size of eQVzz/h, for the isotope's tabulated quadrupole moment Q (Stone, IAEA, INDC(NDS)-0833, 2021). A site's number counts its element's sites in the structure's order.", "The gradients are those of the magnetic state, whose order, uneven filling of the orbitals or slight distortion can give a site a gradient or an asymmetry that the structure's symmetry forbids. Where it makes a site's atoms differ, the largest is given. An NQR line leaves out the hyperfine field of that order, which would split it.", "Our tests had no ²H, and no ¹⁴N in a molecule. Where water or a CH₃, NH₃ or NH₄ group turns, a measured coupling is an average, and can be far smaller.", "The remaining notes are on the crystal's structure and ground state.", "Without a U, the gap in r²SCAN+rVV10 of a compound with moments on an open d shell can be several times too narrow.", "r²SCAN+rVV10 can choose the wrong magnetic order, or give one to a crystal that really has none."], "caution": "Some of these results are doubtful; see the notes after them.", "values": {"sites": {"Co1": {"Vzz_1e21_V_per_m2": 10.9, "asymmetry": 0.99, "isotope": "59Co", "quadrupole_coupling_size_MHz": 111, "highest_NQR_line_MHz": 21.2}, "Co2": {"Vzz_1e21_V_per_m2": 10.9, "asymmetry": 0.74, "isotope": "59Co", "quadrupole_coupling_size_MHz": 111, "highest_NQR_line_MHz": 22.4}, "C1": {"Vzz_1e21_V_per_m2": 3.61, "asymmetry": 0.84}, "C2": {"Vzz_1e21_V_per_m2": 3.04, "asymmetry": 0.02}, "C3": {"Vzz_1e21_V_per_m2": 3.14, "asymmetry": 0.68}, "C4": {"Vzz_1e21_V_per_m2": 3.55, "asymmetry": 0.82}, "C5": {"Vzz_1e21_V_per_m2": -1.98, "asymmetry": 0.22}, "C6": {"Vzz_1e21_V_per_m2": 3.09, "asymmetry": 0.7}, "C7": {"Vzz_1e21_V_per_m2": 4.22, "asymmetry": 0.28}, "C8": {"Vzz_1e21_V_per_m2": -3.45, "asymmetry": 0.05}, "C9": {"Vzz_1e21_V_per_m2": -1.96, "asymmetry": 0.14}, "C10": {"Vzz_1e21_V_per_m2": 2.89, "asymmetry": 0.04}, "C11": {"Vzz_1e21_V_per_m2": 4.3, "asymmetry": 0.29}, "C12": {"Vzz_1e21_V_per_m2": -3.55, "asymmetry": 0.03}, "N1": {"Vzz_1e21_V_per_m2": -6.76, "asymmetry": 0.2, "isotope": "14N", "quadrupole_coupling_size_MHz": 3.34, "highest_NQR_line_MHz": 2.67}, "N2": {"Vzz_1e21_V_per_m2": -6.82, "asymmetry": 0.2, "isotope": "14N", "quadrupole_coupling_size_MHz": 3.37, "highest_NQR_line_MHz": 2.69}, "N3": {"Vzz_1e21_V_per_m2": -8.31, "asymmetry": 0.1, "isotope": "14N", "quadrupole_coupling_size_MHz": 4.11, "highest_NQR_line_MHz": 3.18}, "N4": {"Vzz_1e21_V_per_m2": -8.27, "asymmetry": 0.12, "isotope": "14N", "quadrupole_coupling_size_MHz": 4.09, "highest_NQR_line_MHz": 3.19}, "H1": {"Vzz_1e21_V_per_m2": 2.96, "asymmetry": 0.06, "isotope": "2H", "quadrupole_coupling_size_MHz": 0.205, "highest_NQR_line_MHz": 0.157}, "H2": {"Vzz_1e21_V_per_m2": 2.72, "asymmetry": 0.08, "isotope": "2H", "quadrupole_coupling_size_MHz": 0.188, "highest_NQR_line_MHz": 0.144}, "H3": {"Vzz_1e21_V_per_m2": 2.87, "asymmetry": 0.09, "isotope": "2H", "quadrupole_coupling_size_MHz": 0.198, "highest_NQR_line_MHz": 0.153}, "H4": {"Vzz_1e21_V_per_m2": 2.78, "asymmetry": 0.08, "isotope": "2H", "quadrupole_coupling_size_MHz": 0.192, "highest_NQR_line_MHz": 0.148}, "H5": {"Vzz_1e21_V_per_m2": 2.78, "asymmetry": 0.05, "isotope": "2H", "quadrupole_coupling_size_MHz": 0.192, "highest_NQR_line_MHz": 0.147}, "H6": {"Vzz_1e21_V_per_m2": 2.77, "asymmetry": 0.09, "isotope": "2H", "quadrupole_coupling_size_MHz": 0.192, "highest_NQR_line_MHz": 0.148}, "H7": {"Vzz_1e21_V_per_m2": 2.89, "asymmetry": 0.04, "isotope": "2H", "quadrupole_coupling_size_MHz": 0.2, "highest_NQR_line_MHz": 0.152}, "H8": {"Vzz_1e21_V_per_m2": 2.74, "asymmetry": 0.05, "isotope": "2H", "quadrupole_coupling_size_MHz": 0.189, "highest_NQR_line_MHz": 0.144}, "Br1": {"Vzz_1e21_V_per_m2": -15.2, "asymmetry": 0.1, "Vzz_axis": "at 86° to its shortest bond (to Co)", "isotope": "79Br", "quadrupole_coupling_size_MHz": 113, "highest_NQR_line_MHz": 56.7}, "Br2": {"Vzz_1e21_V_per_m2": -15.6, "asymmetry": 0.17, "Vzz_axis": "at 87° to its shortest bond (to Co)", "isotope": "79Br", "quadrupole_coupling_size_MHz": 117, "highest_NQR_line_MHz": 58.6}}}, "structure": {"cell": {"a": 3.684, "b": 13.414, "c": 13.437, "alpha": 86.71, "beta": 87.1, "gamma": 83.95}, "sites": [["Co", "1a", 0, 0, 0], ["Co", "1g", 0, 0.5, 0.5], ["C", "2i", -0.0074, 0.1556, 0.8259], ["C", "2i", 0.051, 0.193, 0.7288], ["C", "2i", 0.0725, 0.4982, 0.2772], ["C", "2i", 0.1332, 0.3368, 0.345], ["C", "2i", 0.1701, 0.4659, 0.1818], ["C", "2i", 0.0846, 0.9929, 0.7779], ["C", "2i", 0.1346, 0.1278, 0.6529], ["C", "2i", 0.1893, 0.5404, 0.1025], ["C", "2i", 0.1493, 0.025, 0.6785], ["C", "2i", 0.229, 0.2987, 0.2524], ["C", "2i", 0.2529, 0.3632, 0.1686], ["C", "2i", 0.2376, 0.9507, 0.6074], ["N", "2i", 0.0596, 0.4356, 0.3576], ["N", "2i", 0.0126, 0.0567, 0.8503], ["N", "2i", 0.2051, 0.6044, 0.0414], ["N", "2i", 0.3138, 0.8873, 0.5529], ["H", "2i", 0.0337, 0.2729, 0.7121], ["H", "2i", -0.0696, 0.2051, 0.8868], ["H", "2i", 0.0058, 0.577, 0.2894], ["H", "2i", 0.1165, 0.2879, 0.4117], ["H", "2i", 0.1888, 0.1546, 0.5767], ["H", "2i", 0.0966, 0.9137, 0.8], ["H", "2i", 0.2892, 0.2184, 0.246], ["H", "2i", 0.3326, 0.336, 0.0956], ["Br", "2i", 0.4405, 0.129, 0.0383], ["Br", "2i", 0.4625, 0.6269, 0.4434]], "relaxed_in": "r²SCAN+rVV10", "starting_structure": "a measured one from the Crystallography Open Database"}, "ground_state": {"method": "r²SCAN+rVV10", "program": "dft", "energy_above_hull_meV_per_atom": 285, "magnetic_order": "ferrimagnetic", "kind_of_order_is_decided_in_this_method": false}, "notes_on_the_results": {"notes": ["By Löwdin's projections, Br1's p orbital along the axis of Vzz holds 1.94 electrons, and the two across it 1.83 each on average; Br2's p orbital along the axis of Vzz holds 1.94 electrons, and the two across it 1.83 each on average. These counts move charge from anions to cations, so they compare only between sites with like neighbours, and to about 0.03 electron. In our tests an imbalance of under 0.2 electron followed the gradient poorly.", "Where the asymmetry is near 1, Vzz's sign and axis say little.", "The remaining notes are on the crystal's structure and ground state.", "The crystal's relaxation moved far from the starting structure.", "Its volume ends 6% smaller than in the measured structure from which it began. The calculation leaves out thermal and zero-point expansion.", "An atom of Co has a shortest bond of 2.11 Å, against 1.91 in the starting structure. So it may have ended in a higher spin state than the real crystal's, and then the structure, moments and gap aren't the real one's.", "The magnetic order is undecided, since the lowest states are too close to rank with confidence. Its opposed Co moments are equal, as in an antiferromagnet, and it counts as ferrimagnetic only because no symmetry relates their sites."]}, "run_times": {"this_property": ["r²SCAN+rVV10 single point with electric field gradients (54 atoms, 64 k-points, spin-polarised): 8.4 min on 32 vCPUs (AMD EPYC).", "r²SCAN+rVV10 single point (54 atoms, 64 k-points, spin-polarised): 9.4 min on 32 vCPUs (AMD EPYC).", "Together these used 9.5 vCPU-hours."]}}